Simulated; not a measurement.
{"property": "how strain changes a hop's barrier", "host": "fluorite-type CaF2", "formula": "CaF2", "defect": "an interstitial Si", "symbol": "Si_i", "method": "Plane-wave PAW DFT, in a supercell of 120 sites with one k-point away from Γ, Gaussian smearing of 0.01 eV and no symmetry, at 0 K and without vibrations, dispersion or spin–orbit coupling. The starts are the lowest form and the highest saddle of the lowest path for long-range travel that a search with elastic bands had found in r²SCAN, without strain and with an older build. r²SCAN relaxed the atoms to 0.005 eV/Å without strain, and to 0.01 at each strain of the series. The saddle, to twice those forces, came from a minimum-mode search that tested its curvature and order once but not its ends, and was mostly followed by relaxations across that mode and our own Newton steps along it. HSE06 and PBEsol each moved the atoms again, without strain. Each method has its own lattice and elastic constants, and its cutoff's middle is 570 eV in r²SCAN, 510 eV in HSE06 and 510 eV in PBEsol. Each relaxed cell was searched for lower electronic states. A strained one starts from the unstrained structure and magnetic order, so another form may come lower under strain. Dipoles come from the stress less the perfect supercell's, averaged over the defect's own symmetry.", "known_error": "This kind missed its check against measurements. The main methods missed five measured migration volumes, all small, by 93% of their mean size on average. Only one was in a host with a gap, germanium, where r²SCAN has the right sign but over twice the size. No saddle's anisotropy was checked. A migration volume can depend on the supercell's size, mostly in oxides and Ge. In r²SCAN a larger supercell changed 13 of 77 migration volumes by over 10% and 0.5 Å³, with a median of 19% among those. Ten of them were among the 32 in oxides, and two among the five in Ge.", "definitions": "Strain and stress are positive in tension. The conventional cell's a lies along x and its b in the plane of x and y, and tensors are listed as xx, yy, zz, yz, xz and xy. The elastic dipole is minus the formation energy's slope in the strain, with the atoms' chemical potentials fixed. The relaxation volume is that energy's slope in the pressure, where 1 Å³ is 6.24 meV/GPa. It's the crystal's change of volume at a fixed number of sites. An atom's listed neighbours are only its nearest, and may leave out bonds that are over about a tenth longer. The barrier is the saddle's energy over the lowest form's, which needn't lie beside it, and leaves out the defect's formation. The migration dipole is the saddle's less the mean over the lowest form's orientations, and a positive migration volume means that pressure raises the barrier. Under biaxial strain the crystal is a film on the named plane with a free face, and under uniaxial stress a bar along the named direction with free sides, both by linear elasticity. Slopes are for the printed orientation under each equivalent plane or direction. The series takes at each sign the one that lowers the energy most, as if the defect could turn, and does so for the form and the saddle separately, so it gives the easiest copy of this hop, which needn't be enough for long-range travel. The barrier's slopes hold only while a strain splits the lowest form's orientations by less than kT.", "notes": ["Another form lay within 0.15 eV of the lowest, and could fall below it under strain.", "This charge needn't be the stable one at a given Fermi level.", "In PBEsol the dipole of the lowest form has other axes than in r²SCAN, so that state has turned or taken another distortion."], "host_crystal": {"space_group": "Fm-3m", "a_b_c_Å": {"r²SCAN": [5.438, 5.438, 5.438], "HSE06": [5.468, 5.468, 5.468], "PBEsol": [5.42, 5.42, 5.42]}, "volume_per_atom_Å3": {"r²SCAN": 13.4, "HSE06": 13.62, "PBEsol": 13.27}, "bulk_modulus_GPa": {"r²SCAN": 89, "HSE06": 83, "PBEsol": 86}, "elastic_constants_in_r²SCAN_GPa": {"C11": 172, "C12": 48, "C44": 35}, "band_gap_eV": {"r²SCAN": 8.03, "HSE06": 9.34, "PBEsol": 7.24}, "gap_under_pressure_meV_per_GPa": {"r²SCAN": 67.1, "HSE06": 76.0, "PBEsol": 67.5}}, "lowest_form": {"charge": 0, "net_spin_μB": 0, "structure_in_r²SCAN": {"point_group_within_0.1_Å": "m", "in_words": "One Si lies between the sites, with 2 F at 1.95 to 1.97 Å and 1 Ca at 2.69 Å. One Ca lies between the sites, with 4 F at 2.15 to 2.16 Å and 1 Si at 2.69 Å. A site of Ca, which in the perfect crystal has 8 neighbours at a mean 2.35 Å, is empty, with 8 F at 2.48 to 2.75 Å from its middle. The host's other largest moves are F by 0.40 Å and F by 0.38 Å.", "nearest_atoms_Å": ["Si 0.09 1.40 0.00", "Ca -0.07 -1.28 0.00", "F 1.46 1.32 1.39", "F 1.48 1.32 -1.39", "F -1.55 -1.65 1.51", "F -1.55 -1.66 -1.51", "F 1.46 -1.64 1.49", "F 1.46 -1.64 -1.49", "F -1.60 1.40 1.64", "F -1.61 1.41 -1.65"]}, "Bader_charges_and_volumes_in_r²SCAN": "Si +0.40 e and 20.0 Å³; Ca +1.47 e and 12.6 Å³; the perfect host's Ca +1.69 e and 11.3 Å³; the perfect host's F -0.85 e and 14.4 Å³", "elastic_dipole_eV": {"r²SCAN": [17.9, 19.0, 17.7, 0.0, 0.0, 1.1], "HSE06": [17.0, 18.9, 16.8, 0.0, 0.0, 1.1], "PBEsol": [16.2, 18.1, 16.2, 0.0, 0.0, 0.0]}, "relaxation_volume_Å3": {"r²SCAN": 32.6, "HSE06": 33.8, "PBEsol": 31.2}}, "saddle": {"charge": 0, "net_spin_μB": 0, "structure_in_r²SCAN": {"point_group_within_0.1_Å": "1", "in_words": "One Si lies between the sites, with 2 F at 1.76 to 1.80 Å. One F lies between the sites, with 1 Si at 1.76 Å and 1 Ca at 2.51 Å. One Ca lies between the sites, with 4 F at 2.14 to 2.23 Å and 1 Si at 2.60 Å. A site of F, which in the perfect crystal has 4 neighbours at a mean 2.35 Å, is empty, with 2 Ca at 2.38 to 2.43 Å and 1 Ca at 2.67 Å from its middle. A site of Ca, which in the perfect crystal has 8 neighbours at a mean 2.35 Å, is empty, with 7 F at 2.45 to 2.79 Å from its middle. The host's other largest moves are F by 0.43 Å, Ca by 0.40 Å and F by 0.38 Å.", "nearest_atoms_Å": ["F 1.58 0.15 -0.15", "Si 0.11 -0.81 -0.06", "Ca -1.18 1.42 -0.41", "F 0.52 -1.32 -1.75", "F -2.55 1.88 1.17", "F -2.56 1.91 -1.96", "F 0.41 1.83 -1.87", "F 0.36 1.93 1.12", "Ca -0.95 -2.47 2.32", "Ca 1.87 0.35 2.33", "F -2.34 -1.06 -1.84", "F -2.47 -1.15 1.16", "Ca 2.04 -2.72 -0.34"]}, "Bader_charges_and_volumes_in_r²SCAN": "Si +0.44 e and 21.9 Å³; F -0.90 e and 11.3 Å³; Ca +1.48 e and 12.5 Å³", "elastic_dipole_eV": {"r²SCAN": [19.3, 22.0, 14.1, 0.3, 1.2, -5.0], "HSE06": [19.3, 22.5, 13.6, 0.2, 1.3, -5.0], "PBEsol": [18.3, 21.1, 13.3, 0.1, 1.2, -4.9]}, "relaxation_volume_Å3": {"r²SCAN": 33.1, "HSE06": 35.5, "PBEsol": 32.6}}, "hop": {"largest_moves_between_its_ends": "F by (1.2, 1.4, -1.4) Å, Si by (1.2, 0.4, 0.3) Å and Ca by (-0.6, -0.7, 0.0) Å", "barrier_eV": {"r²SCAN": 0.37, "HSE06": 0.41, "PBEsol": 0.56}, "migration_dipole_eV": {"r²SCAN": [1.1, 3.7, -4.1, 0.3, 1.2, -5.0], "HSE06": [1.7, 4.9, -3.9, 0.2, 1.3, -5.0], "PBEsol": [1.5, 4.3, -3.5, 0.1, 1.2, -4.9]}, "migration_volume_Å3": {"r²SCAN": 0.4, "HSE06": 1.7, "PBEsol": 1.4}, "slopes_of_the_barrier": {"meV_per_%_of_biaxial_strain": {"(0 0 1)": {"r²SCAN": -72, "HSE06": -87, "PBEsol": -77}, "(0 1 0)": {"r²SCAN": 51, "HSE06": 48, "PBEsol": 44}, "(1 0 0)": {"r²SCAN": 10, "HSE06": -1, "PBEsol": 1}}, "meV_per_%_of_strain_under_uniaxial_stress": {"[1 1 0]": {"r²SCAN": 54, "HSE06": 52, "PBEsol": 54}, "[1 -1 0]": {"r²SCAN": -92, "HSE06": -97, "PBEsol": -93}, "[1 0 -1]": {"r²SCAN": 32, "HSE06": 32, "PBEsol": 30}, "[0 1 1]": {"r²SCAN": -2, "HSE06": -3, "PBEsol": -2}, "[1 0 1]": {"r²SCAN": -4, "HSE06": -7, "PBEsol": -7}, "[0 1 -1]": {"r²SCAN": 8, "HSE06": 3, "PBEsol": 2}}}, "classical_rates_with_an_assumed_prefactor_of_1e13_per_s": {"at_400_°C": {"log10_of_hops_per_s": {"r²SCAN": 10.3, "HSE06": 9.9, "PBEsol": 8.8}, "factor_at_1_GPa_of_pressure": {"r²SCAN": 0.95, "HSE06": 0.83, "PBEsol": 0.86}, "range_of_the_methods_in_decades": 1.4}}}, "agreement_of_the_methods": "Each of the defect's volumes and slopes has 3 methods. Of the 9 that aren't close to zero, they differ on the sign of 1 (the biaxial slope for the barrier on (1 0 0)), and their range is a median 8% of the largest size.", "series_in_r²SCAN": {"hydrostatic_pressure": {"volume_change_%": [-1.5, 0.0, 1.5], "pressure_GPa": [1.39, 0.0, -1.29], "lowest_form": {"change_in_formation_energy_meV": [276, 0, -270], "mean_distance_from_Si_to_its_2_nearest_F_Å": [1.971, 1.958, 1.95]}, "saddle": {"change_in_formation_energy_meV": [279, 0, -275], "mean_distance_from_Si_to_its_2_nearest_F_Å": [1.782, 1.783, 1.784]}, "barrier_eV": [0.369, 0.366, 0.361]}, "biaxial_strain_on_(0 0 1)_unless_another_is_named": {"strain_%": [-2.0, -1.0, 0.0, 1.0, 2.0], "stress_GPa": [-4.1, -1.99, 0.0, 1.87, 3.64], "volume_change_per_unit_strain": 1.44, "lowest_form": {"plane": ["(0 1 0)", "(0 1 0)", null, "(0 0 1)", "(0 0 1)"], "change_in_formation_energy_meV": [502, 250, 0, -274, -557], "mean_distance_from_Si_to_its_2_nearest_F_Å": [1.991, 1.975, 1.958, 1.941, 1.924]}, "saddle": {"plane": ["(0 1 0)", "(0 1 0)", null, "(0 0 1)", "(0 0 1)"], "change_in_formation_energy_meV": [408, 207, 0, -340, -691], "mean_distance_from_Si_to_its_2_nearest_F_Å": [1.783, 1.782, 1.783, 1.782, 1.782]}, "barrier_eV": [0.272, 0.323, 0.366, 0.3, 0.232]}, "uniaxial_stress_along_[1 1 0]_unless_another_is_named": {"strain_%": [-1.0, 0.0, 1.0], "stress_GPa": [-1.04, 0.0, 1.02], "volume_change_per_unit_strain": 0.38, "lowest_form": {"direction": ["[1 -1 0]", null, "[1 1 0]"], "change_in_formation_energy_meV": [54, 0, -89], "mean_distance_from_Si_to_its_2_nearest_F_Å": [1.94, 1.958, 1.935]}, "saddle": {"direction": ["[1 1 0]", null, "[1 -1 0]"], "change_in_formation_energy_meV": [18, 0, -156], "mean_distance_from_Si_to_its_2_nearest_F_Å": [1.784, 1.783, 1.784]}, "barrier_eV": [0.33, 0.366, 0.299]}}, "run_times": ["r²SCAN relaxation and search for lower states of the perfect supercell, in the DFT code (120 atoms): 142 s on 8 vCPUs (AMD EPYC).", "r²SCAN relaxation and search for lower states, in the DFT code (121 atoms): 247 s on 8 vCPUs (AMD EPYC 9755).", "r²SCAN relaxations and searches for lower states under strain of the perfect supercell, in the DFT code, 5 runs (120 atoms): 189 to 493 s each on 8 vCPUs (AMD EPYC).", "r²SCAN relaxations and searches for lower states under strain, in the DFT code (121 atoms): 1,871 s on 8 vCPUs (AMD EPYC 9755).", "r²SCAN saddle search and search for lower states, in the DFT code (121 atoms): 764 s on 8 vCPUs (AMD EPYC 9755).", "r²SCAN saddle searches and searches for lower states under strain, in the DFT code (121 atoms): 1,933 s on 8 vCPUs (AMD EPYC 9755).", "HSE06 relaxation and search for lower states of the perfect supercell, in the DFT code (120 atoms): 22 s on one H200.", "HSE06 relaxation and search for lower states, in the DFT code (121 atoms): 33 s on one H100.", "HSE06 saddle search and search for lower states, in the DFT code (121 atoms): 28 s on one H100.", "PBEsol relaxation and search for lower states of the perfect supercell, in the DFT code (120 atoms): 75 s on 8 vCPUs (AMD EPYC).", "PBEsol relaxation and search for lower states, in the DFT code (121 atoms): 110 s on 8 vCPUs (AMD EPYC 9755).", "PBEsol saddle search and search for lower states, in the DFT code (121 atoms): 208 s on 8 vCPUs (AMD EPYC 9755)."]}